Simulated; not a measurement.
{"formula": "IrF3", "space_group": "R-3c", "property": "point defect", "of": {"defect": "F vacancy"}, "method": {"name": "r²SCAN supercell at one k-point, searched from several starting structures in PBEsol, corrected for its size, and set against HSE06's band edges", "program": "VASP 6.6.1, with our DFT code for the band edges and the permittivity, and pydefect 0.10.1 for the correction", "known_error": "Seven anion vacancies' levels were 0.6 eV from measured ones on average; formation energies were 0.5 eV off for Schottky and Frenkel pairs, nearly all in halides, and a like calculation of neutral oxygen vacancies was 0.8 eV off."}, "notes": ["Charges from +1 to −1 were calculated, in a supercell of 64 atoms whose images lie 9.9 Å apart. There, at one mean-value k-point, away from Γ, VASP relaxed seven defect structures with PBEsol, and then, with r²SCAN, the best at each charge that the defect held. A relaxation stops, often at its first step in the second functional, once it is predicted to gain under 4 meV more in the first or 8 meV in the second, and that gain is counted. One that runs out of steps may have up to 50 meV left. The size correction (after Kumagai and Oba) uses a static permittivity of 5.6 to 6.2 by axis.", "F₂ is taken as no richer than at 1000 K and 1 bar, and all else is at 0 K.", "The remaining notes are on the crystal's structure and ground state.", "In our tests on compounds of Rh, Ir, Pd, Pt or Au with oxygen or a halogen, the gap in r²SCAN was typically 30 to 50% narrower than HSE06's, which may itself be too wide."], "caution": "Some of these results are doubtful; see the notes after them.", "structure": {"cell": {"a": 4.94, "c": 13.723}, "sites": [["Ir", "6b", 0, 0, 0], ["F", "18e", 0.3301, 0, 0.25]], "relaxed_in": "r²SCAN", "starting_structure": "a measured one from the Crystallography Open Database"}, "values": {"host_band_gap_eV": 3.23, "stable_charges": [0, -1], "further_charges_may_be_stable": true, "transition_levels": [{"charges": "0/-1", "above_valence_band_eV": 1.62, "below_conduction_band_eV": 1.6}], "formation_energy_with_fermi_level_at_valence_band_top_eV": {"+1": 2.28, "0": 1.91, "-1": 3.53}, "formation_energy_with_fermi_level_in_mid_gap_eV": 1.91, "growth_for_these_energies": {"favours_the_defect": "most", "chemical_potentials_from_elements_at_0_K_eV": {"F": -2.05}, "in_equilibrium_with": ["elemental Ir"]}, "opposite_growth": {"chemical_potentials_from_elements_at_0_K_eV": {"F": -1.77}, "in_equilibrium_with": ["solid IrF₄ from the Materials Project"], "adds_to_formation_energy_eV": 0.28}, "unpaired_electrons": {"0": 1, "-1": 0}, "capture_of_a_carrier": {"charge_before": -1, "captures": "hole", "zero_phonon_line_eV": 1.62, "relaxation_energy_eV": 0.17, "mean_phonon_energy_meV": 38, "huang_rhys_factor": 4.5, "classical_barrier_to_nonradiative_capture_eV": 3.11, "emission_peak_if_radiative_eV": 1.45, "emission_width_at_300_K_eV": 0.24}}, "ground_state": {"method": "r²SCAN", "program": "our DFT code", "energy_above_hull_meV_per_atom": 0, "magnetic_order": "none"}, "notes_on_the_results": {"notes": ["Aligned by the mean electrostatic potential, HSE06's valence-band top lies 1.04 eV below r²SCAN's, and its conduction-band bottom 0.59 eV above r²SCAN's, whose gap is 1.59 eV with the supercell's settings. These values leave out spin–orbit coupling, which narrows the ground state's gap by 0.08 eV. Unless it is said below, a deep level stays put while those edges move, so its depth changes by that edge's shift.", "No positive state was found to be stable in the gap (though the crossing (+1/0) lies only 0.38 eV inside the valence band).", "At a charge of 0, with one unpaired electron and 79% of the atoms' spin on two Ir, its 2 nearest Ir (at first 2.01 Å away) move about 0.45 Å inwards. At a charge of −1, its 2 nearest Ir (at first 2.01 Å away) move about 0.4 Å inwards.", "At a charge of −1 the defect can capture a hole from the valence-band top, which frees 1.62 eV. The atoms then move, by 1.6 amu^½ Å in mass-weighted distance, and give 0.17 eV to phonons, so the emission peaks at 1.45 eV. Of that relaxation, 0.07 eV is the correction for the cell's size, mostly for the ions' polarisation beyond it. The motion and its forces are only those within the cell. By the forces that set off that motion, the phonons' mean energy is 38 meV, and so the Huang–Rhys factor is 4.5. That makes the band 0.19 eV wide at half its height in the cold, and 0.24 eV at 300 K. The two states' parabolas cross 3.1 eV up, which is the classical barrier to capture without light. Any error in HSE06's gap passes into these energies. Stiff modes rule the phonons' mean energy, so the Huang–Rhys factor is a lower bound. In our tests in GaN, this method's emission peaks were 0.15 to 0.9 eV too low.", "The charge +1 would be stable if its energy weren't taken to move with the valence-band top from r²SCAN to HSE06. In our runs HSE06 gave about two thirds of such defects a positive charge, so any level near that band may be wrong, and +1 may be stable.", "At a charge of +1, where it isn't stable, the last carriers may be the band's own, which only so small a cell holds near the defect. In such a compound of Ir, HSE06's gap may be too wide as well as too narrow, and the levels' depths err with it. The edges' error also passes into the formation energies of charged states, and of those with a shallow or localised carrier."]}, "run_times": {"this_property": ["Our DFT code, r²SCAN single point (8 atoms, 100 k-points): 5 s on 4 vCPUs (AMD EPYC).", "Our DFT code, HSE06 single point with band energies (8 atoms, 100 k-points, bands at 1 k-point): 19 s on 16 vCPUs (AMD EPYC).", "Our DFT code, r²SCAN single point with band energies (8 atoms, 6×6×6 k-mesh, bands at 4 k-points): 7 s on 4 vCPUs (AMD EPYC).", "Our DFT code, r²SCAN DFPT Γ-point phonons, permittivity and Born charges with their ground state (8 atoms, 196 k-points, further k-points of its own for the field's response): 24 s on 16 vCPUs (Intel Xeon).", "pydefect, finite-size charge corrections, 8 runs: 2 s each on 4 vCPUs, summing to 16 s.", "Its runs, timed or not, include those on the perfect crystal, and any on an element, but not those behind its hull of competing phases."]}}